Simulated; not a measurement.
{"formula": "GaV2Cl6", "space_group": "C2/m", "property": "magnetic ground state among collinear orders", "method": {"name": "r²SCAN+U+rVV10 (U = 1 eV on V)", "program": "dft", "known_error": "On oxides and halides with a U in our tests, it told rightly whether a magnet has a net moment or is an antiferromagnet in 158 of 184, missed measured ordered moments by 0.3 μB on average, and gave an order to 10 of 11 that really have none. Its competing phases and elements may have used any of our builds. Put on one zero, their energies agreed within 0.13 meV per atom in nine of ten, but about one magnetic run in fifty ended in another state."}, "notes": ["The moments are spins alone, and a site's is that within a sphere whose radius is about 0.4 of its atom's shortest bond.", "A label such as Cl1 counts that element's sites, in the structure's order.", "In our tests on five chlorides and bromides, the gap in r²SCAN with a U was up to 1.5 eV too narrow."], "caution": "Some of these results are doubtful; see the notes after them.", "structure": {"cell": {"a": 11.658, "b": 3.655, "c": 10.279, "beta": 112.73}, "sites": [["Ga", "2a", 0, 0, 0], ["V", "4i", 0.3291, 0, 0.6622], ["Cl", "4i", 0.0155, 0, 0.2618], ["Cl", "4i", 0.3295, 0, 0.4195], ["Cl", "4i", 0.3266, 0, 0.8979]], "relaxed_in": "r²SCAN+U+rVV10 (U = 1 eV on V)", "starting_structure": "a calculated one from the Alexandria database"}, "values": {"magnetic_order": "antiferromagnetic", "kind_of_order_is_decided_in_this_method": true, "net_moment_μB_per_formula_unit": 0.0, "site_moments_μB": {"Ga": [0.28, -0.28], "V": [2.4, -2.4], "Cl1": [0.06, -0.06], "Cl3": [0.12, -0.12]}, "list_of_orders": [{"order": "the ground state's order (spins opposed in none of the V–V pairs at 3.66 Å, all at 3.68 Å, 1/5 at 6.09 Å and none at 6.54 Å)", "energy_meV_per_magnetic_atom": -4.3}, {"order": "spins opposed in none of the V–V pairs at 3.66 Å, all at 3.68 Å, 4/5 at 6.09 Å and none at 6.54 Å", "energy_meV_per_magnetic_atom": -3.8}, {"order": "parallel spins", "energy_meV_per_magnetic_atom": 0}, {"order": "spins opposed in none of the V–V pairs at 3.66 Å, none at 3.68 Å, all at 6.09 Å and none at 6.54 Å", "energy_meV_per_magnetic_atom": 0.5}, {"order": "spins opposed in all of the V–V pairs at 3.66 Å, half at 3.68 Å, 2/5 at 6.09 Å and all at 6.54 Å", "energy_meV_per_magnetic_atom": 117}]}, "ground_state": {"method": "r²SCAN+U+rVV10", "program": "dft", "energy_above_hull_meV_per_atom": 99}, "notes_on_the_results": {"notes": ["By their coarse meshes of k-points, the list's energies can be several meV off.", "Spins are opposed in all of the V–V pairs at 3.62 Å and in none at 3.66 Å. The spins form (001) layers 3.1 to 6.4 Å apart, two up and two down.", "This is the lowest state found from 18 collinear starts. The list's distances and energies, per V, are from rougher runs with fewer k-points, on the structure relaxed from parallel spins. With the two compared states relaxed and with the full k-points, this state lies 7.6 meV per V below parallel spins. The list leaves out further states, from +113 up. In the list, the state at +117 is a metal."]}}